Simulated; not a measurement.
{"formula": "Hf0.733Zn0.267Rh", "space_group": "Pm-3m", "property": "random alloy", "of": {"alloy": "Hf1-xZnxRh", "x": 0.267}, "method": {"name": "r²SCAN on a special quasirandom cell of 60 atoms, at 0 K and without the entropy of mixing", "program": "The DFT code, and icet 4.0 for the arrangement", "known_error": "We have no test on such alloys, and in our tests on eight alloys of two metals, the mixing energy missed the measured or fitted one by 17 meV per atom on average, and by 48 in Cu–Au."}, "notes": ["Neither end member was found to have moments, and the cell was calculated without spin.", "The distances are means over each shared site's 8 nearest atoms in the structure that is given, and leave out any bond that the cell has formed since.", "The formation energy is relative to hcp Hf, hcp Zn and fcc Rh."], "caution": "Some of these results are doubtful; see the notes after them.", "values": {"mixing_energy_meV_per_atom": -105.2, "interaction_parameter_eV_per_shared_site": -1.075, "formation_energy_eV_per_atom": -0.863, "density_g_per_cm3": 12.87, "volume_Å3_per_atom": 16.21, "volume_above_vegards_law_percent": 1.4, "mean_lengths_of_the_given_structures_bonds_Å": {"Hf–Rh": 2.77, "Zn–Rh": 2.77}}, "structure": {"cell": {"a": 3.197}, "sites": [[{"Hf": 0.733, "Zn": 0.267}, "1a", 0, 0, 0], ["Rh", "1b", 0.5, 0.5, 0.5]], "relaxed_in": "r²SCAN", "starting_structure": "one between the relaxed HfRh and RhZn, both begun in the structure of HfRh, which is a measured one from the Crystallography Open Database"}, "ground_state": {"method": "r²SCAN", "program": "dft", "energy_above_hull_meV_per_atom": 59}, "notes_on_the_results": {"notes": ["The cell didn't keep the structure that is given, since it was strained by 7%, so its values are those of a distorted form.", "By a learned potential, HfRh would distort in this structure and gain 6 meV per atom. Its energy and volume leave that out, while the alloy's cell was free to distort, so the mixing energy may be too low, and the departure from Vegard's law may be the distortion's.", "Among measured and predicted phases the hull is of HfRh2Zn (Fm-3m) and HfRh (Cmcm), and lies 164 meV per atom below the end members in this structure, from which the mixing energy is taken.", "The mixing energy takes the end members on the cell's own k-points, and would be −105.3 meV per atom with them on their usual meshes. In our tests on small cells of metals, the k-points left errors of up to 4 meV per atom in the mixing energy.", "The structure is the supercell's average, in HfRh's symmetry, and the atoms lie up to 0.20 Å from its sites. A learned potential took the relaxation's first steps, and DFT finished it."]}, "run_times": {"this_property": ["r²SCAN single point, 9 runs: from 3 s (2 atoms, 1,458 k-points, light settings) to 20 s (4 atoms, 1,024 k-points, spin-polarised, light settings) on 4 vCPUs, summing to 70 s.", "r²SCAN relaxation, 2 runs (2 atoms): 6 s (2,916 k-points, 5 steps) and 16 s (6,912 k-points, 4 steps) on 4 vCPUs.", "r²SCAN single point with band energies (2 atoms, 1,372 k-points, bands at 204 k-points): 4 s on 4 vCPUs (Intel Xeon 6975P-C).", "r²SCAN single point with density of states (2 atoms, 4,000 k-points): 7 s on 4 vCPUs (Intel Xeon Platinum 8259CL).", "r²SCAN+SOC single point with density of states (2 atoms, 4,000 k-points): 14 s on 4 vCPUs (Intel Xeon 6975P-C).", "The learned potential PET-MAD, first guess at the structure, which DFT may not use (2 atoms): 10 s on 4 vCPUs (AMD EPYC).", "r²SCAN single point, 7 runs (2 atoms): from 3 s (2,048 k-points, light settings) to 37 s (3,000 k-points) on 4 vCPUs (AMD EPYC), summing to 78 s.", "r²SCAN single point (60 atoms, 100 k-points): 5.4 min on 16 vCPUs (AMD EPYC).", "r²SCAN relaxation, 4 runs (2 atoms): from 5 s (13×13×13 k-mesh, 6 steps) to 10 s (8,788 k-points, 4 steps) on 4 vCPUs (AMD EPYC), summing to 26 s.", "r²SCAN relaxation (60 atoms, 48 k-points, 5 steps): 5.0 min on 16 vCPUs (AMD EPYC).", "r²SCAN single point with band energies (2 atoms, 13×13×13 k-mesh, bands at 288 k-points): 5 s on 4 vCPUs (AMD EPYC).", "The learned potential PET-MAD, relaxations of the shaken end members, with the choice of their supercell (60 atoms): 1.9 min on 4 vCPUs (AMD EPYC).", "icet and the learned potential PET-MAD, search for a special quasirandom structure, and its relaxation to start DFT from (60 atoms): 1.8 min on 4 vCPUs (AMD EPYC).", "Together these used 3.3 vCPU-hours.", "Of these, the runs added for a random alloy's supercell (methods run: r²SCAN, a learned potential) used 3.3 vCPU-hours.", "A calculation may also rest on runs that weren't added for it.", "Its runs, timed or not, include those on its pure end members."]}}